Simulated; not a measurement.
{"formula": "Sc4Ir3", "space_group": "R-3m", "property": "relaxed structure and formation energy", "method": {"name": "r²SCAN", "program": "our DFT code", "known_error": "On alloys and other crystals with few anions or none in our tests, it missed measured formation enthalpies by 0.05 eV per atom and volumes by 1.5% on average. Its competing phases and elements may have used any of our builds. Put on one zero, their energies agreed within 0.13 meV per atom in nine of ten, but about one magnetic run in fifty ended in another state."}, "notes": ["A learned potential took the relaxation's first steps, and DFT finished it. No distortion of lower symmetry was looked for, except any that an order of spins or orbitals brings, so the crystal may be unstable against one.", "The values with spin–orbit coupling rest on a further run, with no atom moved. All the others leave it out. In our tests on six compounds, our DFT code and VASP differed by 0.01 eV per atom on average in the coupling's effect on the formation energy.", "The hull is built from a list of measured and predicted phases of these elements, in the same method. Most of those were relaxed by a learned potential and then loosely by DFT, which in a few left the potential's cell as it was.", "In our tests the cohesive energies of 22 transition metals missed by 0.4 eV per atom on average, and a compound carries its elements' errors in proportion.", "The states at the Fermi level are averaged over about 0.1 eV.", "A label such as Sc1 counts that element's sites, in the structure's order.", "The formation energy is relative to hcp Sc (ferromagnetic in r²SCAN, unlike the real metal; the moments lower that metal by about 40 meV per Sc atom) and fcc Ir.", "Our list of phases has no other structure of this formula, so none was compared."], "values": {"formation_energy_eV_per_atom": -0.995, "energy_above_hull_meV_per_atom": 12, "cohesive_energy_eV_per_atom": 6.35, "band_gap_eV": 0.0, "states_at_fermi_level_per_eV_per_atom": 0.61, "unenhanced_sommerfeld_coefficient_mJ_per_K2_per_mol_of_atoms": 1.43, "density_g_per_cm3": 9.65, "volume_Å3_per_atom": 18.6, "magnetic_order": "none", "formation_energy_with_spin_orbit_eV_per_atom": -0.978, "band_gap_with_spin_orbit_eV": 0.0, "states_at_fermi_level_with_spin_orbit_per_eV_per_atom": 0.54, "dimensions_of_bonding": 3, "is_polar": false, "nearest_neighbours_Å": {"Sc–Ir": 2.74}, "neighbours": {"Sc1": "5 Ir (1 at 2.75, 3 at 2.79 and 1 at 2.80 Å) and 6 Sc (3 at 3.15 and 3 at 3.18 Å)", "Sc2": "7 Ir (3 at 2.74, 3 at 2.79 and 1 at 2.80 Å) and 6 Sc (3 at 3.18 and 3 at 3.27 Å)", "Ir1": "8 Sc (6 at 2.79 and 2 at 2.80 Å) and 6 Ir at 3.18 Å", "Ir2": "8 Sc at 2.74 to 2.80 Å and 3 Ir at 3.18 Å"}, "lowest_mixture_of_other_formulas": [{"formula": "ScIr", "space_group": "Pm-3m", "share_of_atoms": 0.694, "formation_energy_eV_per_atom": -1.122, "structure_is_from": "the Materials Project"}, {"formula": "Sc11Ir4", "space_group": "Fm-3m", "share_of_atoms": 0.306, "formation_energy_eV_per_atom": -0.746, "structure_is_from": "the Materials Project"}], "energy_above_that_mixture_meV_per_atom": 12}, "structure": {"cell": {"a": 4.517, "c": 22.106}, "sites": [["Sc", "6c", 0, 0, 0.1268], ["Sc", "6c", 0, 0, 0.3778], ["Ir", "3a", 0, 0, 0], ["Ir", "6c", 0, 0, 0.2511]], "relaxed_in": "r²SCAN", "before_relaxation": {"source": "a calculated one from the Alexandria database", "space_group": "R-3m", "cell": {"a": 4.535, "c": 22.24}, "sites": [["Sc", "6c", 0, 0, 0.1268], ["Sc", "6c", 0, 0, 0.378], ["Ir", "3a", 0, 0, 0], ["Ir", "6c", 0, 0, 0.2509]]}}, "notes_on_the_results": {"notes": ["The relaxed crystal is itself among the listed phases, one from Alexandria.", "No lower state came from starting with parallel or opposed spins."]}, "run_times": {"relaxation_and_ground_state": ["The learned potential PET-MAD, first guess at the structure, which DFT may not use (7 atoms): 12 s on 4 vCPUs (Intel Xeon).", "Our DFT code, r²SCAN single point, 11 runs: from 3 s (7 atoms, 256 k-points, light settings) to 28 s (7 atoms, 256 k-points, spin-polarised, light settings) on 4 vCPUs, summing to 2.5 min.", "Our DFT code, r²SCAN relaxation (7 atoms, 256 k-points, 5 steps): 17 s on 4 vCPUs (Intel Xeon 6975P-C).", "Our DFT code, r²SCAN single point with band energies (7 atoms, 392 k-points, bands at 180 k-points): 14 s on 4 vCPUs (AMD EPYC 9R45).", "Our DFT code, r²SCAN single point with density of states (7 atoms, 196 k-points, 1,568-point k-mesh for the density of states): 14 s on 4 vCPUs (Intel Xeon 6975P-C).", "Our DFT code, r²SCAN+SOC single point with density of states (7 atoms, 196 k-points, 1,568-point k-mesh for the density of states): 55 s on 4 vCPUs (Intel Xeon Platinum 8124M).", "Together these used 18 vCPU-minutes."]}}